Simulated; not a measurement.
{"material": "amorphous Ge₇₈Pb₂₂ oxide", "family": "optical oxide films and glasses", "design": {"base": "Ge", "second": "Pb", "second_percent": 22, "third": null, "third_percent": 0, "fourth": null, "fourth_percent": 0}, "nominal_atomic_percent": {"Ge": 28.06, "O": 64.03, "Pb": 7.91}, "method": "One cell of this glass, which learned potentials quenched from the melt and DFT then relaxed. One cell's values scatter about the glass's. Springs kept the hot anions from pairing. So fast a quench leaves more disorder than a real glass has, and the composition may really crystallise or unmix. VASP then calculated the cells in r²SCAN+rVV10 at one k-point, without spin. A cell counts as relaxed if no force is over 0.15 eV/Å. A learned potential proposes how the ions follow a strain or a field, and directions in which it slides are pinned. That can leave one cell's modulus a fifth too high. The moduli are Voigt's averages, an upper bound. Neighbours are counted within 1.32 times the cation's usual distance to its three nearest anions, and their means are over the cations. The mean bond length averages each kind of bond's median. The formation energy is from the elements' crystals and molecules, whose runs had their own cutoff and k-meshes, with no correction. The electrons' responses are plain r²SCAN's. The spectrum is of independent electrons on a finer mesh, with the empty bands raised by HSE06's shift. Tauc's line is fitted where α is 30,000 to 200,000 per cm, and no gap is given where it ends well below the cells' lowest transitions. The index is at 633 nm, from ε∞ in a finite field, with that spectrum's dispersion.", "check_against_measurements": {"summary": "Against measurements on dense films and bulk glasses of oxides and oxynitrides, this method's mean error, and its root-mean-square error in a change, were: density 1% low and 5% (45 cases); Young's modulus 18% low and 21% (29 cases); index 1% high and 3% (34 cases); dielectric constant κ 3% low and 37% (76 cases); Tauc gap 13% low and 23% (31 cases, and 1 with no value). Over amorphous materials of all sorts, they were 1% high and 2% for 50 bond lengths, and 1% high and 13% for 53 coordination numbers. No formation energy or thermal conductivity was compared.", "properties": {"density": {"bar": "met", "least_change_taken_as_resolved": "12%"}, "Young's modulus": {"bar": "missed, with an error in a change of 21% (23% among films), against a bar of 11% and 64% for predicting no change", "least_change_taken_as_resolved": "26%"}, "refractive index": {"bar": "missed, with an error in a change of 4.1% among films, against a bar of 3.5% and 19% for predicting no change", "least_change_taken_as_resolved": "7%"}, "dielectric constant κ": {"bar": "missed, with an error in a change of 37% (45% among films), against a bar of 15% and 90% for predicting no change", "least_change_taken_as_resolved": "57%"}, "Tauc gap": {"bar": "missed, with an error in a change of 23%, against a bar of 9% and 39% for predicting no change", "least_change_taken_as_resolved": "26%"}, "mean bond length": {"bar": "missed, with an error in a change of 2.7% among films, against a bar of 2% and 22% for predicting no change", "least_change_taken_as_resolved": "4%"}, "mean coordination number": {"bar": "missed, with an error in a change of 13% (15% among films), against a bar of 10% and 69% for predicting no change", "least_change_taken_as_resolved": "17%"}}}, "atoms_in_the_cell": {"Ge": 28, "O": 64, "Pb": 8}, "density_g_per_cm3": 5.135, "youngs_modulus_gpa": 49.535, "mean_coordination": 4.5, "mean_bond_length_angstrom": 1.976, "formation_energy_ev_per_atom": -1.681, "static_dielectric_constant": 9.281, "refractive_index": 1.848, "tauc_gap_ev": 4.065, "bulk_modulus_gpa": 36.457, "shear_modulus_gpa": 19.448, "electronic_dielectric_constant": 3.299, "hse06_gap_between_levels_at_gamma_ev": 4.187, "failures": [], "structure_from_the_learned_potential": {"cubic_cell_side_angstrom": 11.67, "positions_angstrom": {"Ge": [[8.44, 0.285, 1.049], [1.573, 1.739, 10.51], [7.46, 3.595, 7.01], [2.843, 7.702, 2.733], [8.634, 8.344, 7.539], [8.86, 10.588, 9.782], [10.208, 1.747, 9.325], [3.548, 10.674, 1.968], [11.293, 9.673, 8.448], [0.63, 4.093, 4.56], [11.59, 3.96, 7.615], [7.583, 7.466, 4.983], [7.621, 5.757, 0.607], [7.529, 5.931, 9.044], [4.124, 0.903, 6.708], [11.593, 4.955, 10.833], [4.947, 0.955, 3.826], [9.557, 5.364, 5.316], [4.318, 0.864, 9.683], [0.892, 9.342, 1.132], [7.541, 10.532, 3.781], [5.339, 1.212, 0.811], [1.272, 7.563, 10.197], [9.367, 3.117, 0.289], [4.329, 6.131, 4.843], [4.907, 5.224, 7.688], [2.399, 4.695, 9.417], [7.092, 0.809, 5.877]], "O": [[6.537, 1.712, 4.475], [1.407, 5.033, 7.938], [11.535, 6.713, 10.857], [2.66, 0.421, 10.086], [9.214, 0.367, 8.896], [1.862, 10.805, 1.419], [10.788, 4.139, 0.49], [10.657, 4.636, 4.112], [2.814, 11.496, 6.877], [11.523, 1.316, 10.42], [7.277, 8.641, 6.396], [5.888, 11.03, 3.498], [8.345, 4.078, 5.591], [9.679, 1.578, 1.161], [3.164, 6.396, 1.647], [3.933, 8.948, 2.022], [6.156, 5.977, 1.537], [7.813, 9.662, 8.684], [1.947, 2.906, 9.247], [4.839, 2.01, 2.329], [10.219, 9.01, 7.19], [8.636, 11.014, 2.495], [1.817, 8.638, 11.469], [3.823, 6.025, 6.55], [8.845, 6.938, 0.679], [7.055, 1.326, 1.016], [5.674, 11.591, 6.524], [0.69, 3.166, 6.085], [10.898, 9.6, 1.148], [8.081, 4.066, 1.002], [7.803, 8.78, 3.741], [3.398, 7.559, 4.386], [4.829, 1.982, 11.011], [8.262, 10.848, 11.396], [7.659, 1.868, 7.129], [4.703, 11.25, 0.797], [10.348, 9.682, 9.928], [4.13, 4.553, 9.076], [3.436, 11.65, 3.396], [6.072, 6.445, 8.181], [10.723, 2.367, 7.771], [1.648, 4.654, 11.071], [1.224, 8.331, 2.604], [8.498, 6.188, 3.942], [4.05, 1.747, 5.178], [8.181, 11.247, 5.277], [6.066, 6.541, 4.862], [2.654, 6.597, 9.723], [1.615, 5.52, 4.646], [0.214, 11.189, 7.975], [8.716, 7.163, 8.866], [8.877, 6.892, 6.169], [10.798, 5.298, 6.691], [4.375, 4.726, 3.866], [8.057, 4.378, 8.434], [9.018, 2.594, 10.348], [1.764, 2.045, 0.559], [10.98, 4.294, 9.351], [6.924, 5.73, 10.652], [5.776, 4.027, 6.737], [0.858, 8.445, 8.736], [5.348, 11.166, 9.59], [1.227, 3.091, 3.246], [4.443, 1.803, 8.175]], "Pb": [[4.667, 7.19, 0.19], [2.984, 3.932, 1.975], [1.296, 6.803, 6.427], [5.483, 9.668, 8.002], [6.671, 4.386, 3.43], [0.823, 0.474, 6.149], [9.923, 7.809, 2.34], [0.453, 1.195, 2.1]]}}, "structure_relaxed_by_dft": {"cubic_cell_side_angstrom": 11.51, "positions_angstrom": {"Ge": [[8.429, 0.145, 1.091], [1.586, 1.683, 10.315], [7.456, 3.48, 6.886], [2.799, 7.694, 2.632], [8.446, 8.146, 7.418], [8.681, 10.357, 9.672], [10.055, 1.677, 9.212], [3.5, 10.636, 1.816], [11.095, 9.508, 8.307], [0.832, 4.148, 4.49], [11.463, 3.917, 7.561], [7.261, 7.234, 4.926], [7.586, 5.645, 0.735], [7.53, 5.779, 8.986], [3.938, 0.933, 6.558], [11.451, 4.846, 10.747], [4.838, 1.027, 3.736], [9.447, 5.297, 5.222], [4.386, 0.916, 9.501], [0.794, 9.325, 1.05], [7.287, 10.292, 3.754], [5.405, 1.273, 0.747], [1.288, 7.447, 10.063], [9.256, 2.979, 0.393], [3.881, 5.906, 4.766], [4.913, 5.155, 7.56], [2.432, 4.656, 9.279], [6.917, 0.718, 5.849]], "O": [[6.445, 1.672, 4.444], [1.345, 5.103, 7.905], [11.399, 6.607, 10.748], [2.734, 0.414, 9.898], [9.056, 0.294, 8.785], [1.815, 10.764, 1.257], [10.692, 4.0, 0.569], [10.761, 4.888, 4.067], [2.577, 11.427, 6.689], [11.387, 1.219, 10.275], [7.038, 8.471, 6.312], [5.691, 10.903, 3.379], [8.446, 3.838, 5.488], [9.672, 1.431, 1.223], [3.095, 6.39, 1.526], [3.889, 8.921, 1.904], [6.07, 5.899, 1.576], [7.643, 9.443, 8.564], [1.845, 2.893, 9.033], [4.873, 2.088, 2.243], [10.047, 8.82, 7.027], [8.5, 10.698, 2.538], [1.742, 8.653, 11.231], [3.729, 5.951, 6.55], [8.816, 6.832, 0.777], [7.113, 1.293, 1.02], [5.435, 11.364, 6.375], [0.765, 3.196, 6.002], [10.652, 9.668, 1.149], [8.023, 3.955, 1.162], [7.429, 8.538, 3.653], [3.393, 7.552, 4.265], [4.911, 2.074, 10.789], [8.089, 10.552, 11.296], [7.542, 1.748, 7.095], [4.69, 11.182, 0.665], [10.188, 9.456, 9.806], [4.155, 4.453, 8.969], [3.292, 0.153, 3.211], [6.072, 6.349, 8.14], [10.594, 2.3, 7.642], [1.684, 4.579, 10.935], [1.158, 8.31, 2.513], [8.348, 6.063, 3.889], [3.933, 1.84, 5.062], [7.973, 10.963, 5.252], [5.793, 6.272, 4.806], [2.727, 6.539, 9.647], [1.895, 5.533, 4.724], [0.18, 11.036, 7.889], [8.693, 7.038, 8.806], [8.575, 6.676, 6.156], [10.641, 5.271, 6.66], [4.163, 4.541, 3.743], [8.047, 4.243, 8.324], [8.871, 2.476, 10.285], [1.813, 2.025, 0.515], [10.792, 4.173, 9.283], [6.943, 5.528, 10.593], [5.792, 3.977, 6.58], [0.85, 8.268, 8.554], [5.466, 11.096, 9.377], [1.362, 3.227, 3.111], [4.371, 1.848, 7.987]], "Pb": [[4.716, 7.137, 0.143], [3.073, 3.934, 1.685], [1.007, 6.876, 6.429], [5.32, 9.458, 7.911], [6.447, 4.265, 3.485], [0.563, 0.575, 6.047], [9.692, 7.883, 2.457], [0.593, 1.221, 2.161]]}}, "run_times": ["melt and quench on the learned potential PET-MAD-S 1.6 (with VASP's single points, to correct its pressure), 6 runs (100 atoms): 8,330 to 11,975 s each on 4 vCPUs (AMD EPYC, Intel Xeon).", "r²SCAN+rVV10 relaxation in VASP, 6 runs (100 atoms): 1,233 to 4,257 s each on 16 vCPUs (AMD EPYC, Intel Xeon).", "r²SCAN response to a field in VASP, 4 runs (100 atoms): 1,482 to 4,002 s each on 16 vCPUs (AMD EPYC, Intel Xeon).", "r²SCAN response to a field in VASP (again, by damped steps, as the Born charges had missed their sum rule), 2 runs (100 atoms): 2,643 to 4,810 s each on 16 vCPUs (AMD EPYC, Intel Xeon).", "r²SCAN+rVV10 force constants in VASP, 4 runs (100 atoms): 1,239 to 1,872 s each on 16 vCPUs (AMD EPYC).", "r²SCAN+rVV10 elastic constants in VASP, 6 runs (100 atoms): 1,847 to 4,219 s each on 16 vCPUs (AMD EPYC, Intel Xeon).", "HSE06 levels in VASP, 4 runs (100 atoms): 312 to 460 s each on 16 vCPUs (Intel Xeon).", "r²SCAN optical spectrum in VASP, 4 runs (100 atoms): 951 to 1,465 s each on 16 vCPUs (AMD EPYC, Intel Xeon)."]}